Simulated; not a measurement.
{"formula": "ZrSe2S", "space_group": "P2_1/m", "property": "orbital make-up of the electronic states", "method": {"name": "r²SCAN+rVV10, with Löwdin's projections of the states", "program": "our DFT code", "known_error": "In our tests on 61 crystals, our DFT code and VASP agreed within 0.05 eV on a centre and 1 point on a share nine times in ten, but another choice of orbitals often changes a share by 10 to 60% of itself, and typically moves a centre by 0.1 eV, or by 0.3 for an early metal's d and 0.7 for a metal's p."}, "notes": ["Our DFT code projects the states on free atoms' orbitals, made orthogonal by Löwdin's method, and our own script averages over energy, so counts and shares are approximate.", "A shell's centre is the mean energy of the middle 80% of its filled states, over all its element's atoms, and its marks are the means around their 10% and 90% points. Its count includes its share of the bonds, so a formally empty shell has one too.", "Energies are from the valence-band top, and states are counted down to −17 eV. A shell may have gaps between its marks, so its centre is a mean and needn't be a level. Weight in a distant band can pull a mark far out, and the centre too.", "The shares of the highest filled and the lowest empty state are means over any states that are degenerate with them. Those within 0.3 eV can differ, since a flatter band nearby can outweigh that state.", "The rest of the states lies in shells that aren't named, such as most elements' outer s, or in no orbital, as between the atoms. Most metals' empty p shells aren't projected on, so their neighbours' counts and shares take in part of that weight.", "These states are calculated without spin–orbit coupling, which would split Se 4p."], "caution": "The crystal's structure or ground state is in some doubt; see the notes after the results.", "structure": {"cell": {"a": 5.341, "b": 3.728, "c": 9.595, "beta": 100.37}, "sites": [["Zr", "2e", 0.2014, 0.25, 0.342], ["Se", "2e", 0.0626, 0.25, 0.8388], ["Se", "2e", 0.7344, 0.25, 0.4454], ["S", "2e", 0.6404, 0.25, 0.8118]], "relaxed_in": "r²SCAN+rVV10", "starting_structure": "a calculated one from the Open Quantum Materials Database"}, "values": {"filled_shells": {"Zr 4d": {"electrons_per_atom": 2.8, "centre_eV": null, "lower_mark_eV": null, "upper_mark_eV": -1.1}, "Se 4p": {"electrons_per_atom": 4.4, "centre_eV": -2.83, "lower_mark_eV": -5.2, "upper_mark_eV": -1.0}, "S 3p": {"electrons_per_atom": 4.3, "centre_eV": -3.58, "lower_mark_eV": -6.1, "upper_mark_eV": -1.2}}, "shares_within_0.3_eV_of_the_valence_band_top_percent": {"Se 4p": 78, "Zr 4d": 13, "S 3p": 7, "the rest": 2}, "shares_within_0.3_eV_of_the_conduction_band_bottom_percent": {"Zr 4d": 42, "Se 4p": 27, "S 3p": 22, "the rest": 10}, "shares_of_the_highest_filled_state_percent": {"Se 4p": 87, "Zr 4d": 8, "S 3p": 4, "the rest": 1}, "shares_of_the_lowest_empty_state_percent": {"Se 4p": 36, "S 3p": 30, "Zr 4d": 25, "the rest": 9}}, "ground_state": {"method": "r²SCAN+rVV10", "program": "our DFT code", "energy_above_hull_meV_per_atom": 45, "magnetic_order": "none"}, "notes_on_the_results": {"notes": ["Part of Zr 4d lies far down, among the s bands, which pull its lower mark down to −9.9 eV, and can pull its centre too, which comes out at −3.16 eV, so neither is given as a value.", "The remaining notes are on the crystal's structure and ground state.", "The crystal lies 45 meV per atom above another structure of this formula, one from OQMD in space group P2_1/m too but with its atoms arranged differently.", "At its size, the gap in r²SCAN+rVV10 is typically 20 to 40% too narrow, by our tests, and can be under half the real one."]}, "run_times": {"this_property": ["Our DFT code, r²SCAN+rVV10 single point with density of states (8 atoms, 144 k-points, 990-point k-mesh for the density of states): 20 s on 16 vCPUs (AMD EPYC)."]}}